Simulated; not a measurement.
{"formula": "KMgP", "space_group": "P4/nmm", "property": "refractive index and optical absorption", "method": {"name": "r²SCAN by independent particles, moved to HSE06's gap, without excitons, local fields, phonons or spin–orbit coupling", "program": "dft", "known_error": "In our tests on 54 crystals with direct gaps over 1.2 eV, it missed the refractive index measured below the gap by 3% on average, while Abbe numbers were about a quarter too high, and absorption near the edge was often only half the measured."}, "notes": ["The onsets share the error of HSE06's gap. In our tests on 150 semiconductors to which it gave 1 to 4 eV, HSE06 missed the measured gap by 0.3 eV on average, and was up to about 1 eV too narrow in ionic ones.", "The remaining notes are on the crystal's structure and ground state.", "The gap in r²SCAN is typically 20 to 30% too narrow, by our tests."], "values": {"refractive_index_at_long_wavelengths": 2.4, "electronic_permittivity": 5.78, "refractive_index_at_589_nm": 2.64, "refractive_index_at_589_nm_by_polarisation": {"across c": 2.65, "along c": 2.6}, "birefringence_at_long_wavelengths": 0.034, "birefringence_at_589_nm": 0.054, "abbe_number": null, "onset_of_direct_absorption_at_1_per_μm_eV": 2.58, "onset_above_band_gap_eV": 0.08, "onset_of_direct_absorption_at_10_per_μm_eV": 3.41, "direct_absorption_at_589_nm_per_μm": 0, "efficiency_of_an_ideal_solar_cell_0.5_μm_thick_by_direct_absorption_percent": 10.2}, "structure": {"origin_choice": 2, "cell": {"a": 4.448, "c": 7.562}, "sites": [["K", "2c", 0.25, 0.25, 0.3602], ["Mg", "2a", 0.75, 0.25, 0], ["P", "2c", 0.25, 0.25, 0.8151]], "relaxed_in": "r²SCAN", "starting_structure": "a calculated one from the Materials Project"}, "ground_state": {"method": "r²SCAN", "program": "dft", "energy_above_hull_meV_per_atom": 0, "magnetic_order": "none"}, "notes_on_the_results": {"notes": ["Every transition is moved up by 0.19 eV, which makes the least direct gap 2.54 eV, as in HSE06. The band gap in HSE06 is 2.50 eV, and without phonons nothing is absorbed between the two.", "The transition across r²SCAN's least direct gap, at Γ, is allowed: its Kane energy 2|p|²/m is 5.53 eV, as a mean over polarisations (8.3 across c and 0.00 along c). That is summed over the 2 transitions within about 0.03 eV of the lowest.", "Some polarisation reaches 1 per μm at 2.56 eV, and at 2.99 eV all of them do, a spread of 0.42 eV. By axis, it is first reached at 2.56 eV across c and 2.99 eV along c.", "Up to 10 eV, the mean ε₂, smoothed, has peaks of 14 at 4.3 eV and 12 at 5.1 eV.", "The mean index rises by 0.2691 from 656 to 486 nm, for an Abbe number of 6.1, which doesn't count, since the crystal absorbs at or near those wavelengths.", "Sunlight (AM1.5G) offers 6.2 mA/cm² above the band gap of 2.50 eV, of which a film 500 nm thick on a mirror, with no reflection at its front, absorbs 5.0. With only the radiative loss of a perfect absorber with that gap, a film's efficiency would be 10.2%."]}, "run_times": {"this_property": ["HSE06 single point with band energies (6 atoms, 75 k-points, bands at 3 k-points): 12 s on 16 vCPUs (AMD EPYC).", "r²SCAN single point with independent-particle optics, 2 runs (6 atoms, 128 k-points): 5 s (1 k-point for the optics, 12 empty bands) and 33 s (28 empty bands) on 4 vCPUs (AMD EPYC).", "Together these used 5.7 vCPU-minutes."]}}